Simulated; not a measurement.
{"formula": "NaLuS2", "space_group": "R-3m", "property": "point defect", "of": {"defect": "Na on Lu's site"}, "method": {"name": "r²SCAN supercell at one k-point, searched from several starting structures in PBEsol, corrected for its size, and set against HSE06's band edges", "program": "VASP 6.6.1, with our DFT code for the band edges and the permittivity, and pydefect 0.10.1 for the correction", "known_error": "This sort of defect wasn't checked systematically, but donors' levels deeper than 0.1 eV were 0.4 eV from measured ones on average, and anion vacancies' 0.6 eV, and localised holes were up to 0.8 eV too deep; formation energies were 0.5 eV off for Schottky and Frenkel pairs, nearly all in halides, and a like calculation of neutral oxygen vacancies was 0.8 eV off."}, "notes": ["Charges from 0 to −2 were calculated, in a supercell of 48 atoms whose images lie 10.4 Å apart. There, at one mean-value k-point, away from Γ, VASP relaxed nine defect structures with PBEsol, and then, with r²SCAN, the best at each charge that the defect held. A relaxation stops, often at its first step in the second functional, once it is predicted to gain under 4 meV more in the first or 8 meV in the second, and that gain is counted. One that runs out of steps may have up to 50 meV left. The size correction (after Kumagai and Oba) uses a static permittivity of 8.2 to 14.1 by axis.", "The remaining notes are on the crystal's structure and ground state.", "The gap in r²SCAN is typically 20 to 30% too narrow, by our tests."], "caution": "Some of these results are doubtful; see the notes after them.", "structure": {"cell": {"a": 3.886, "c": 19.825}, "sites": [["Na", "3a", 0, 0, 0], ["Lu", "3b", 0, 0, 0.5], ["S", "6c", 0, 0, 0.2414]], "relaxed_in": "r²SCAN", "starting_structure": "a measured one from the Crystallography Open Database"}, "values": {"host_band_gap_eV": 3.28, "stable_charges": [0, -1, -2], "further_charges_may_be_stable": true, "transition_levels": [{"charges": "0/-1", "above_valence_band_eV": null, "below_conduction_band_eV": null}, {"charges": "-1/-2", "above_valence_band_eV": 0.8, "below_conduction_band_eV": 2.48}], "formation_energy_with_fermi_level_at_valence_band_top_eV": {"0": 2.06, "-1": 2.31, "-2": 3.11}, "formation_energy_with_fermi_level_in_mid_gap_eV": -0.17, "growth_for_these_energies": {"favours_the_defect": "most", "chemical_potentials_from_elements_at_0_K_eV": {"Na": -1.81, "Lu": -6.2}, "in_equilibrium_with": ["solid Na₂S₂ from the Materials Project"]}, "opposite_growth": {"chemical_potentials_from_elements_at_0_K_eV": {"Na": -0.15, "Lu": 0.0}, "in_equilibrium_with": ["solid LuS from the Materials Project"], "adds_to_formation_energy_eV": 4.55}, "unpaired_electrons": {"0": 0, "-1": 1, "-2": 0}}, "ground_state": {"method": "r²SCAN", "program": "our DFT code", "energy_above_hull_meV_per_atom": 0, "magnetic_order": "none"}, "notes_on_the_results": {"notes": ["Aligned by the mean electrostatic potential, HSE06's valence-band top lies 0.40 eV below r²SCAN's, and its conduction-band bottom 0.20 eV above r²SCAN's, whose gap is 2.68 eV with the supercell's settings. Unless it is said below, a deep level stays put while those edges move, so its depth changes by that edge's shift.", "The level (0/−1) isn't settled, since if the localised hole comes out too deep, it comes out too near the valence band. The crossing (0/−2) doesn't depend on that, and lies 0.53 eV above the valence-band top. At the level (−1/−2) the hole is localised on a single S (one with 2 Lu and 4 Na neighbours), though it is at the point of spreading. Its energy is taken from the orbital that it empties, in the distorted cell with that orbital filled, since r²SCAN would spread it out, and moves with the valence-band top from r²SCAN to HSE06. In our tests holes that spread this far over their neighbours came out 0.2 to 0.3 eV too deep in a cell of the usual size.", "At a charge of −2, it has 6 S at 2.82 Å, where Lu had 6 S at 2.69 Å. At a charge of 0, it has 6 S at 2.60 to 2.90 Å, where Lu had 6 S at 2.69 Å, and lies 0.5 Å off the site, and 2 S atoms have moved 0.8 Å towards the defect's site, and two S have formed a bond of 2.16 Å. At a charge of −1 the defect has the localised hole. 38% of its orbital is on one S, with 26% in all on two more S nearby. The first S's 2 bonds to Lu, of 2.63 Å, lengthen by 0.06 Å, and its 4 bonds to Na, of 2.76 to 2.86 Å, lengthen by between 0.04 and 0.15 Å.", "The following capture's numbers are only for information, and aren't settled, since the carrier is loosely trapped, and in GaN such a one's emission came out 0.8 eV too low. At a charge of −1 the defect can capture an electron from the conduction-band bottom, which frees 2.48 eV. The atoms then move, by 2.3 amu^½ Å in mass-weighted distance, and give 0.43 eV to phonons, so the emission peaks at 2.05 eV. Of that relaxation, 0.23 eV is the correction for the cell's size, mostly for the ions' polarisation beyond it. The motion and its forces are only those within the cell. By the forces that set off that motion, the phonons' mean energy is 25 meV, and so the Huang–Rhys factor is 17. That makes the band 0.25 eV wide at half its height in the cold, and 0.37 eV at 300 K. The two states' parabolas cross 2.4 eV up, which is the classical barrier to capture without light. Any error in HSE06's gap passes into these energies.", "No run was made at a positive charge, since the search stops where PBEsol shows no level of the defect's own for more holes, so such a state isn't ruled out.", "These numbers aren't settled, and are only for information. Counted from the valence-band top, the runs put the level (0/−1) at 0.25 eV.", "With the Fermi level less than 1.72 eV below the conduction-band bottom its energy is below zero, so it would form until it had pushed the Fermi level back.", "The charge −1 is stable by only 0.28 eV, which is within this method's error, so it may not be stable at all. This Na has no valence electron left to give once the defect's charge is −2, so at 0 the further holes are on the host's atoms. Only the nearest neighbours are listed, so longer bonds may be left out. HSE06 often makes so wide a gap too narrow, by a few tenths of an eV or, in the widest, by over 2 eV, so levels may lie further from one edge or both than is given, and one just inside the true gap may be missed. The edges' error also passes into the formation energies of charged states, and of those with a shallow or localised carrier."]}, "run_times": {"this_property": ["Our DFT code, r²SCAN single point (4 atoms, 108 k-points): 4 s on 4 vCPUs (Intel Xeon).", "Our DFT code, HSE06 single point (4 atoms, 108 k-points): 8 s on 16 vCPUs (AMD EPYC).", "Our DFT code, r²SCAN single point with band energies (4 atoms, 256 k-points, bands at 4 k-points): 8 s on 4 vCPUs (Intel Xeon).", "Our DFT code, r²SCAN DFPT Γ-point phonons, permittivity and Born charges with their ground state (4 atoms, 108 k-points, further k-points of its own for the field's response): 42 s on 4 vCPUs (Intel Xeon).", "pydefect, finite-size charge corrections, 13 runs: 2 to 5 s each on 4 vCPUs, summing to 42 s.", "Its runs, timed or not, include those on the perfect crystal, and any on an element, but not those behind its hull of competing phases."]}}